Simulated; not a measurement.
{"material": "amorphous SiO₂/largely crystalline HfO₂ with an oxide layer of Tm, at 10.9×10¹⁴ cations/cm²", "family": "thinner and thicker dipole layers between amorphous silica and largely crystalline hafnia", "design": {"dopant": "Tm", "codopant": null, "share": 50, "cations": 12}, "added_cations_1e14_per_cm2": {"Tm": 10.88}, "method": "Learned potentials made this structure. NEP89 quenched the two films, and PET-MAD relaxed them, and then, with every mass set to 25 u, melted the middle of the stack at 5000 K, held it at 3200 K for 4.5 ps, cooled it to 1400 K in 9 ps and then to 100 K, and relaxed it. r²SCAN in our DFT code at 500 eV (PAW, Γ point, dipole correction) then relaxed it for up to 12 steps, towards 0.12 eV/Å. Atoms tagged 0 stayed where the potentials put them, and those tagged 2 moved as one body. The undoped stacks' and crystalline oxides' values were calculated beforehand in our DFT code, with the same PAW files. A threshold shift is the vacuum step of a blank, which is the same stack with a layer of HfO₂, less this stack's. The learned potential is poor for open 4f shells, so it melted Lu in place of Tm, and only the DFT relaxation tells the two apart. There Tm is trivalent, with its 4f electrons held in the core, so their levels are left out of the gap. The blank's layer has as many cations as this one. What HSE06 adds to the blank is taken from a blank with eight. No cell was tested for whether bonds still join the silica to the hafnia.", "check_against_measurements": "At this dose the method failed its check. With La, Al and Y, mean shifts from the blank were 0.37 V off, where predicting no shift gives 0.29, though the three came out in the measured order. From the stack with no layer, which wasn't the check's zero, they were 0.20 V off. The measured values were interpolated or scaled from other doses, and the other elements and quantities are unchecked at this one. No measured shift was compared for Tm.", "limits": "There is no silicon channel, gate metal or fixed charge, and the layer was put at the interface by hand. The potentials have no explicit long-range electrostatics. PET-MAD's energies favour large dipoles more than r²SCAN's do, so it probably exaggerates differences between layers. The slab's free faces can set its gap. The melt's height is fixed by an assumed volume for each oxide, which the added thickness mostly repeats.", "note": "This is one small glass. Its step scatters from glass to glass by 0.6 to 1.2 V, depending on the layer, so only the mean of many is a prediction. A state's shares are as our DFT code divides it among the atoms, and another division would give other shares.", "caution": "Some of these results are doubtful; see the notes after them.", "zero_of_the_shifts": "The blank only adds HfO₂ to HfO₂, which should shift nothing, yet its vacuum step lies 0.41 ± 0.05 V from that of the stack with no layer, for an unknown cause. So the zero of these shifts is unsure by about that much, and those from the blank were mostly more negative than the measured ones. This layer's mean shift is negative from the blank and positive from the stack with no layer, so the calculation doesn't show which way it moves a threshold.", "threshold_shift_of_all_cells_V": {"mean": -0.392, "standard_error": 0.08, "cells": 128, "mean_from_the_stack_with_no_layer": 0.018}, "r2SCAN": {"vacuum_step_hafnia_less_silica_eV": -0.619, "slab_gap_eV": 4.214, "highest_filled_state_shares": {"Si": 0.01, "O": 0.95, "Hf": 0.02, "Tm": 0.02}, "lowest_empty_state_shares": {"Si": 0.1, "O": 0.61, "Hf": 0.02, "Tm": 0.27}, "threshold_shift_V": -1.179, "largest_force_left_eV_per_angstrom": 0.083, "dopants": {"Tm": {"effective_coordination_number": 5.04, "oxygen_bond_angstrom": 2.213, "share_of_its_oxygens_on_Si": 0.55, "share_of_its_oxygens_on_Hf": 0.34}}, "Si_O_Si_bridges": 39, "oxygens_on_one_Si": 18, "O_O_bonds": 0}, "structure_from_the_learned_potentials": {"cell_angstrom": [10.5, 10.5, 31.0], "elements": "Si O Si O O O O Si Si Si O Si Si O O O O O Si O O O Si Si O O Si O O Si Si O Si O O O O O Si O O Si O O O O O Si Si O O O O Si Si O O O O O O Si Si O O O O Si O Si O O O Hf Hf O Hf Hf O Hf Hf O O O O O O O O O Hf Hf Hf O O O O O O O Hf Hf Hf Hf O O O O Hf O O O Hf O O Hf O O O O O Hf O O O O O Hf O O O O Hf O Hf Hf Hf Hf O O O O O Hf O Tm Tm O Tm Tm Tm O Tm O Tm Tm O Tm O O O O O O O Tm O O O O O Tm Tm O", "tags": "111110010000110110011101010101100001001110000101001011000001110010111011222111211211211111222111121211121212111112122212112122121112111112111221111111111111111111111111111111", "positions_angstrom": [[7.736, 5.29, 9.702], [9.142, 10.201, 14.078], [10.172, 5.491, 13.446], [4.734, 4.189, 12.491], [7.175, 0.893, 9.67], [4.228, 0.771, 6.14], [3.615, 0.023, 8.495], [0.323, 5.284, 9.759], [8.544, 1.323, 6.256], [1.654, 8.799, 6.761], [7.317, 7.693, 6.238], [6.32, 3.353, 6.293], [7.318, 5.575, 12.591], [5.35, 2.382, 10.468], [10.498, 6.438, 8.682], [6.599, 10.478, 14.818], [7.377, 3.735, 9.58], [3.289, 8.769, 6.592], [4.272, 9.977, 7.11], [3.113, 9.346, 16.893], [0.255, 1.114, 12.263], [6.923, 5.896, 10.992], [1.027, 1.058, 5.972], [6.52, 2.373, 9.335], [3.034, 5.487, 8.158], [4.115, 8.996, 12.389], [7.544, 6.204, 6.88], [0.962, 9.123, 11.569], [8.376, 9.32, 8.121], [4.199, 3.144, 11.345], [5.614, 3.758, 13.811], [3.107, 3.1, 7.267], [0.102, 6.146, 7.102], [7.594, 2.522, 5.708], [7.888, 10.376, 5.841], [7.899, 8.114, 15.011], [9.104, 5.886, 6.573], [1.35, 9.315, 8.302], [0.47, 0.072, 11.107], [9.636, 10.447, 10.137], [9.287, 5.099, 10.232], [2.081, 4.222, 7.802], [1.308, 1.248, 7.577], [0.946, 4.78, 6.794], [2.177, 1.953, 5.194], [0.328, 4.164, 12.872], [8.712, 1.345, 7.901], [2.686, 9.429, 15.311], [7.343, 9.203, 6.841], [6.665, 4.953, 6.3], [5.369, 4.68, 15.115], [1.139, 9.95, 5.714], [5.317, 2.23, 14.155], [3.115, 5.668, 9.863], [8.544, 0.18, 9.025], [5.803, 9.532, 7.232], [6.145, 2.661, 7.771], [0.892, 7.412, 6.452], [7.179, 6.339, 8.459], [7.556, 6.669, 17.569], [1.062, 3.966, 9.113], [10.171, 0.308, 15.185], [2.012, 0.276, 8.689], [4.918, 3.121, 5.456], [3.368, 2.014, 12.121], [10.025, 1.533, 5.612], [1.65, 0.734, 10.148], [7.671, 9.444, 14.114], [3.497, 4.154, 10.294], [3.613, 2.255, 5.967], [3.94, 6.84, 10.584], [3.472, 0.196, 14.662], [2.055, 9.657, 23.957], [9.061, 7.985, 25.088], [0.322, 5.549, 23.479], [0.309, 6.448, 21.569], [9.066, 2.654, 22.878], [8.614, 8.466, 18.03], [9.071, 4.559, 23.985], [3.661, 5.441, 19.623], [5.502, 7.968, 21.387], [7.312, 6.74, 25.216], [3.492, 4.041, 17.871], [7.332, 1.041, 22.662], [5.56, 1.593, 24.662], [7.322, 1.481, 18.877], [7.314, 8.963, 21.615], [2.565, 7.082, 19.391], [3.85, 3.591, 22.505], [5.673, 1.799, 20.905], [3.802, 0.258, 24.495], [7.304, 0.257, 24.506], [5.559, 7.994, 25.081], [5.546, 2.058, 17.023], [3.829, 1.049, 22.643], [0.308, 8.996, 21.609], [9.469, 0.082, 16.656], [3.814, 9.18, 25.798], [8.827, 7.164, 19.591], [9.062, 1.589, 24.678], [9.204, 2.662, 18.745], [2.012, 2.688, 18.946], [3.689, 0.29, 20.756], [3.822, 5.552, 23.478], [3.86, 6.251, 21.537], [2.061, 1.593, 24.66], [7.242, 6.312, 21.492], [2.05, 7.086, 23.281], [7.248, 5.801, 19.465], [9.001, 9.737, 19.783], [6.873, 9.456, 17.568], [3.679, 8.88, 21.666], [2.058, 2.696, 22.851], [5.572, 4.566, 23.975], [9.049, 1.693, 20.887], [0.301, 0.255, 24.505], [5.552, 7.086, 23.275], [3.812, 6.738, 25.218], [5.476, 7.137, 19.539], [0.307, 9.175, 25.806], [1.992, 9.812, 19.866], [7.299, 0.361, 20.692], [7.301, 9.178, 25.806], [1.959, 1.673, 20.94], [2.071, 4.563, 23.976], [0.312, 6.734, 25.224], [7.327, 3.627, 22.458], [7.327, 5.55, 23.477], [0.297, 3.632, 22.443], [5.423, 9.809, 20.058], [2.405, 4.164, 20.281], [5.561, 9.658, 23.946], [5.524, 2.572, 18.954], [0.308, 1.259, 18.982], [0.253, 0.377, 20.802], [9.128, 7.88, 21.398], [5.592, 2.654, 22.881], [2.058, 7.989, 25.086], [1.482, 5.706, 16.366], [5.572, 4.507, 19.484], [0.261, 1.111, 22.71], [9.065, 7.082, 23.28], [9.055, 9.653, 23.96], [1.974, 7.737, 21.199], [1.027, 9.804, 15.371], [0.504, 7.251, 15.535], [5.062, 0.284, 13.186], [1.591, 5.95, 10.595], [6.651, 6.482, 15.633], [3.711, 2.01, 15.941], [1.177, 10.124, 17.77], [2.062, 1.548, 17.156], [1.459, 2.476, 13.18], [2.496, 3.497, 15.036], [4.965, 8.573, 17.975], [0.337, 3.752, 16.075], [0.399, 3.694, 18.208], [5.632, 7.816, 11.699], [0.219, 1.796, 14.91], [2.601, 8.009, 14.575], [7.135, 4.095, 13.227], [6.904, 9.318, 12.644], [4.846, 6.958, 16.596], [10.459, 8.248, 17.39], [0.703, 6.74, 13.391], [3.46, 5.288, 16.103], [8.736, 2.727, 16.846], [6.277, 6.587, 13.306], [9.729, 5.382, 15.033], [8.838, 6.016, 12.681], [8.277, 4.181, 19.507], [2.254, 7.776, 12.265], [7.345, 0.965, 16.649], [3.821, 1.539, 19.122]]}, "structure_after_r2SCAN": {"cell_angstrom": [10.5, 10.5, 31.0], "elements": "Si O Si O O O O Si Si Si O Si Si O O O O O Si O O O Si Si O O Si O O Si Si O Si O O O O O Si O O Si O O O O O Si Si O O O O Si Si O O O O O O Si Si O O O O Si O Si O O O Hf Hf O Hf Hf O Hf Hf O O O O O O O O O Hf Hf Hf O O O O O O O Hf Hf Hf Hf O O O O Hf O O O Hf O O Hf O O O O O Hf O O O O O Hf O O O O Hf O Hf Hf Hf Hf O O O O O Hf O Tm Tm O Tm Tm Tm O Tm O Tm Tm O Tm O O O O O O O Tm O O O O O Tm Tm O", "tags": "111110010000110110011101010101100001001110000101001011000001110010111011222111211211211111222111121211121212111112122212112122121112111112111221111111111111111111111111111111", "positions_angstrom": [[7.73, 5.298, 9.71], [8.91, 10.438, 13.994], [10.112, 5.508, 13.326], [4.69, 4.265, 12.464], [7.16, 0.887, 9.646], [4.228, 0.771, 6.14], [3.615, 0.023, 8.495], [0.316, 5.29, 9.776], [8.544, 1.323, 6.256], [1.654, 8.799, 6.761], [7.317, 7.693, 6.238], [6.32, 3.353, 6.293], [7.254, 5.679, 12.578], [5.378, 2.424, 10.481], [10.498, 6.438, 8.682], [6.372, 10.527, 14.804], [7.401, 3.739, 9.554], [3.289, 8.769, 6.592], [4.272, 9.977, 7.11], [2.897, 9.664, 16.81], [0.354, 0.989, 12.344], [6.867, 5.897, 10.965], [1.027, 1.058, 5.972], [6.533, 2.385, 9.336], [3.034, 5.487, 8.158], [4.05, 9.048, 12.35], [7.544, 6.204, 6.88], [0.933, 9.047, 11.435], [8.376, 9.32, 8.121], [4.208, 3.193, 11.328], [5.525, 3.883, 13.828], [3.107, 3.1, 7.267], [0.102, 6.146, 7.102], [7.594, 2.522, 5.708], [7.888, 10.376, 5.841], [7.818, 8.254, 14.935], [9.104, 5.886, 6.573], [1.35, 9.315, 8.302], [0.482, 0.039, 11.099], [9.623, 10.494, 10.152], [9.275, 5.13, 10.237], [2.081, 4.222, 7.802], [1.308, 1.248, 7.577], [0.946, 4.78, 6.794], [2.177, 1.953, 5.194], [0.227, 4.219, 12.612], [8.712, 1.345, 7.901], [2.45, 9.641, 15.226], [7.343, 9.203, 6.841], [6.665, 4.953, 6.3], [5.21, 4.871, 15.069], [1.139, 9.95, 5.714], [5.24, 2.361, 14.201], [3.113, 5.687, 9.845], [8.544, 0.18, 9.025], [5.803, 9.532, 7.232], [6.145, 2.661, 7.771], [0.892, 7.412, 6.452], [7.179, 6.339, 8.459], [7.365, 6.839, 17.5], [1.058, 3.974, 9.112], [9.968, 0.521, 15.074], [2.012, 0.276, 8.689], [4.918, 3.121, 5.456], [3.385, 2.048, 12.095], [10.025, 1.533, 5.612], [1.639, 0.744, 10.141], [7.502, 9.588, 14.064], [3.494, 4.168, 10.263], [3.613, 2.255, 5.967], [3.934, 6.876, 10.536], [3.216, 0.407, 14.546], [1.806, 9.853, 23.896], [8.812, 8.182, 25.026], [0.072, 5.745, 23.418], [0.071, 6.648, 21.507], [8.817, 2.851, 22.827], [8.402, 8.625, 17.988], [8.821, 4.756, 23.924], [3.435, 5.661, 19.543], [5.256, 8.163, 21.328], [7.062, 6.937, 25.154], [3.246, 4.235, 17.8], [7.074, 1.235, 22.598], [5.31, 1.79, 24.601], [7.087, 1.655, 18.82], [7.071, 9.158, 21.555], [2.351, 7.31, 19.331], [3.601, 3.788, 22.465], [5.408, 1.993, 20.842], [3.553, 0.454, 24.433], [7.054, 0.454, 24.445], [5.309, 8.19, 25.02], [5.356, 2.271, 16.987], [3.58, 1.242, 22.581], [0.077, 9.195, 21.565], [9.285, 0.317, 16.554], [3.564, 9.376, 25.736], [8.601, 7.341, 19.548], [8.812, 1.786, 24.616], [8.968, 2.865, 18.752], [1.774, 2.919, 18.934], [3.439, 0.492, 20.686], [3.572, 5.749, 23.416], [3.635, 6.45, 21.466], [1.811, 1.79, 24.598], [6.981, 6.504, 21.43], [1.801, 7.283, 23.22], [7.002, 6.004, 19.41], [8.781, 9.921, 19.738], [6.68, 9.637, 17.523], [3.433, 9.09, 21.61], [1.811, 2.893, 22.804], [5.322, 4.762, 23.913], [8.804, 1.887, 20.839], [0.051, 0.452, 24.444], [5.303, 7.282, 23.214], [3.562, 6.935, 25.157], [5.248, 7.346, 19.467], [0.058, 9.372, 25.745], [1.742, 10.024, 19.803], [7.052, 0.548, 20.632], [7.052, 9.375, 25.745], [1.727, 1.886, 20.885], [1.821, 4.76, 23.915], [0.062, 6.931, 25.163], [7.077, 3.82, 22.411], [7.077, 5.746, 23.416], [0.046, 3.83, 22.388], [5.178, 10.008, 19.999], [2.216, 4.376, 20.244], [5.311, 9.855, 23.884], [5.298, 2.771, 18.911], [0.069, 1.455, 18.941], [0.017, 0.568, 20.753], [8.897, 8.079, 21.344], [5.341, 2.848, 22.832], [1.808, 8.185, 25.025], [1.265, 5.856, 16.375], [5.327, 4.72, 19.382], [0.02, 1.31, 22.651], [8.815, 7.279, 23.218], [8.806, 9.849, 23.899], [1.738, 7.941, 21.137], [0.811, 10.014, 15.277], [0.264, 7.339, 15.464], [4.876, 0.426, 13.141], [1.599, 5.964, 10.585], [6.436, 6.692, 15.576], [3.494, 2.168, 15.963], [0.898, 10.37, 17.675], [1.691, 1.898, 17.049], [1.4, 2.578, 13.148], [2.372, 3.665, 14.937], [4.734, 8.803, 17.917], [0.179, 3.811, 16.124], [0.144, 3.925, 18.281], [5.607, 7.958, 11.596], [0.009, 2.008, 14.786], [2.4, 8.187, 14.555], [7.061, 4.235, 13.292], [6.794, 9.472, 12.577], [4.633, 7.176, 16.538], [10.225, 8.458, 17.293], [0.676, 6.73, 13.346], [3.24, 5.48, 16.022], [8.57, 2.9, 16.836], [6.208, 6.727, 13.233], [9.668, 5.368, 14.898], [8.774, 6.131, 12.622], [7.978, 4.36, 19.479], [2.232, 7.763, 12.238], [7.148, 1.16, 16.587], [3.575, 1.714, 18.998]]}, "notes_on_the_results": {"known_limit": "Where our DFT code holds a lanthanide's 4f shell in the core, it uses pslibrary's PAW files with an added f projector. That projector was set by agreement with VASP, so a repeat in VASP isn't wholly independent. "}, "run_times": ["melt and quench of 2 cells with the learned potential PET-MAD, 64 runs (174 atoms): 3,238 to 5,021 s each on 4 vCPUs (AMD EPYC).", "r²SCAN relaxation in our DFT code, 128 runs (174 atoms): 156 to 1,093 s each on 16 vCPUs (AMD EPYC, Intel Xeon).", "HSE06 single point in our DFT code, 4 runs (174 atoms): 609 to 1,750 s each on 16 vCPUs (AMD EPYC, Intel Xeon)."]}